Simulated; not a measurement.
{"property": "segregation of a dopant, solute or vacancy to a planar fault", "host": "Al", "host_structure": "fcc", "fault": "coherent twin boundary on (1 1 1)", "guest": "Pd on a site of Al", "series": ["Guests on sites of Al at the coherent twin boundary on (1 1 1) in fcc Al"], "definition": "A segregation energy is that of the cell with the guest at a site, less that with it at the reference, 9.2 Å from the fault's middle. A negative one means that the fault binds the guest.", "method": "r²SCAN in VASP 6.6.1, with plane waves and PAW, in a fixed periodic cell of 192 sites, in which the faults lie 18 Å apart and the guest 9.8 Å from its images. The learned potential PET-MAD, which knows no charge, relaxed 15 starts, with the guest or its neighbours pushed off each site. r²SCAN relaxed every atom, from each ideal site, with no shake to break a start's symmetry. It took the PAW files Al and Pd, and our own optimiser moved the atoms. Any Bader charges are critic2's, on VASP's grid, and any moments are within the PAW spheres. The plane waves had a cutoff of 350 eV, with Gaussian smearing of 0.2 eV, and energies are taken to zero width. It was relaxed on 4×4×1 k-points, and its energy is on 10×10×2. Each final structure was run with and without spin, on the coarser mesh, and the lower state kept. PBEsol and RPBE repeated the main sites as single points on r²SCAN's structures, at 350 and 350 eV. The structures were scaled by 1.007 for PBEsol and 1.018 for RPBE, which brings the pure host to that functional's own volume. There is no spin–orbit coupling, and no vibration or temperature. Neighbours are listed out to 3.44 Å, or to 1.22 times the nearest one's distance if that is more. The clean fault's and the perfect crystal's values are from smaller cells, with their own meshes and cutoffs.", "known_errors": "No segregation energy has been checked directly. The changes that they imply in an intrinsic fault's energy missed their check against four measured alloys of Cu and Ag, with 5 to 10% of solute: all fell, as measured, but the median error was 75% (8 mJ/m²), and the three of Cu fell too far. Wider or longer cells, or denser k-meshes, moved the energies of ten substitutional solutes in nonmagnetic elemental metals by 0.005 eV (5%) on average, and at most by 0.02. Larger cells weren't tried in compounds. A search with three times the starts and no symmetry changed one of 13 cases drawn at random, none of them an interstitial, by over 0.01 eV. That was Ni in TiN, by 0.06, which can leave its site in several directions. A metal's expansion is an estimate, corrected by the finer mesh's stress and a guessed stiffness, and can differ by 0.05 Å from its relaxed structure's. Any checks and tests that are quoted were made in another program, our DFT code, on like cells. On six nonmagnetic solutes in metals, the two programs' segregation energies differed on average by 0.005 eV (6%) in r²SCAN, and 0.006 (9%) in PBEsol and RPBE.", "segregation_energy_on_the_site_nearest_the_fault's_middle_eV": {"r2SCAN": 0.008, "PBEsol": 0.017, "RPBE": 0.016}, "agreement": "A method is within 0.01 of zero, so the sign is unsure. They span 0.009, or 66% of their mean size.", "lowest_site_near_the_fault": {"height_ang": -4.62, "segregation_energy_eV": {"r2SCAN": -0.019, "PBEsol": -0.021, "RPBE": -0.02}}, "sites": [{"height_ang": 0.0, "segregation_energy_eV": {"r2SCAN": 0.008, "PBEsol": 0.017, "RPBE": 0.016}, "r2SCAN": {"without_the_guest": {"stacking": "hexagonal", "neighbours_ang": "6 Al at 2.821, 6 Al at 2.838"}, "neighbours_ang": "12 Al at 2.791", "move_off_the_site_ang": 0.0, "bader_charge_e": -2.0, "segregation_on_the_coarser_mesh_eV": -0.033}}, {"height_ang": -2.32, "segregation_energy_eV": {"r2SCAN": 0.09, "PBEsol": 0.084, "RPBE": 0.075}, "r2SCAN": {"without_the_guest": {"stacking": "cubic", "neighbours_ang": "9 Al at 2.820, 3 Al at 2.838"}, "neighbours_ang": "3 Al at 2.739, 6 Al at 2.785, 3 Al at 2.854", "move_off_the_site_ang": 0.07, "bader_charge_e": -2.0, "segregation_on_the_coarser_mesh_eV": 0.033}}, {"height_ang": -4.62, "segregation_energy_eV": {"r2SCAN": -0.019, "PBEsol": -0.021, "RPBE": -0.02}, "r2SCAN": {"without_the_guest": {"stacking": "cubic", "neighbours_ang": "9 Al at 2.820, 3 Al at 2.824"}, "neighbours_ang": "3 Al at 2.770, 6 Al at 2.785, 3 Al at 2.798", "move_off_the_site_ang": 0.02, "bader_charge_e": -2.0, "segregation_on_the_coarser_mesh_eV": -0.062}}, {"height_ang": -6.93, "segregation_energy_eV": {"r2SCAN": 0.003}, "r2SCAN": {"without_the_guest": {"stacking": "cubic", "neighbours_ang": "12 Al at 2.822"}, "neighbours_ang": "12 Al at 2.786", "move_off_the_site_ang": 0.0, "bader_charge_e": -2.0, "segregation_on_the_coarser_mesh_eV": -0.02}}, {"height_ang": -9.24, "role": "the reference", "stands_at_eV": 0.0, "r2SCAN": {"without_the_guest": {"stacking": "cubic", "neighbours_ang": "12 Al at 2.821"}, "neighbours_ang": "12 Al at 2.785", "move_off_the_site_ang": 0.0, "bader_charge_e": -2.0}}], "change_in_the_fault's_energy_for_each_percent_of_those_sites_mJ_per_m2": {"about": "It's an estimate for dilute guests spread at random, with no segregation. One part sums the energies on the 5 atomic planes of Al nearest the fault, and is uncertain by about 0.6, from the reference alone. The other is from the clean fault's energies in our DFT code under biaxial strains of ±2%, as each per cent changes the lattice by −0.072%, taken as alike along all axes.", "r2SCAN": 3.4, "its_parts": {"from_the_sites": 3.5, "from_the_lattice": -0.1}}, "relaxation_volume_at_the_reference_from_the_cell's_pressure_r2SCAN_ang3": -3.4, "clean_fault_r2SCAN": {"energy_mJ_per_m2": 64.7, "expansion_along_the_normal_ang": 0.02, "volume_for_each_site_ang3": 15.91}, "perfect_crystal_r2SCAN": {"space_group": "Fm-3m (225)", "unstrained_cell_to_which_the_indices_refer": {"a_ang": 3.989, "b_ang": 3.989, "c_ang": 3.989, "alpha": 90.0, "beta": 90.0, "gamma": 90.0}, "bulk_modulus_at_fixed_shape_and_sites_GPa": 93}, "structures_r2SCAN": {"about": "The atoms are those nearest the guest, in Å from it, with z along the fault's normal.", "cell_ang": [[8.462, -4.885, 0.0], [0.0, 9.771, 0.0], [0.0, 0.0, 36.941]], "at_a_height_of_0.0_ang": ["Pd 0.000 0.000 0.000", "Al 1.385 2.421 0.000", "Al 2.789 -0.011 0.000", "Al -1.404 -2.410 0.000", "Al 1.404 -2.410 0.000", "Al -2.789 -0.011 0.000", "Al -1.385 2.421 0.000", "Al -1.393 0.804 -2.284", "Al -1.393 0.804 2.284", "Al 0.000 -1.608 -2.284", "Al 0.000 -1.608 2.284", "Al 1.393 0.804 -2.284", "Al 1.393 0.804 2.284", "Al -2.836 -1.637 -2.319", "Al -2.836 -1.637 2.319", "Al 2.836 -1.637 -2.319", "Al 2.836 -1.637 2.319", "Al 0.000 3.275 -2.319", "Al 0.000 3.275 2.319", "Al 4.214 0.807 -2.305", "Al 4.214 0.807 2.305", "Al -2.806 3.246 -2.305", "Al -2.806 3.246 2.305", "Al -1.408 -4.053 -2.305", "Al -1.408 -4.053 2.305", "Al 1.408 -4.053 -2.305", "Al 1.408 -4.053 2.305", "Al 2.806 3.246 -2.305", "Al 2.806 3.246 2.305", "Al -4.214 0.807 -2.305"], "at_the_reference": ["Pd 0.000 0.000 0.000", "Al 1.393 0.804 -2.272", "Al -1.393 -0.804 2.272", "Al 1.393 -0.804 2.272", "Al 0.000 -1.609 -2.272", "Al 0.000 1.609 2.272", "Al -1.393 0.804 -2.272", "Al 1.394 2.414 0.000", "Al 2.787 0.000 0.000", "Al -1.394 -2.414 0.000", "Al 1.394 -2.414 0.000", "Al -2.787 0.000 0.000", "Al -1.394 2.414 0.000", "Al 2.837 1.638 2.303", "Al -2.837 -1.638 -2.303", "Al 0.000 -3.275 2.303", "Al 2.837 -1.638 -2.303", "Al -2.837 1.638 2.303", "Al 0.000 3.275 -2.303", "Al 1.408 0.813 4.584", "Al -1.408 -0.813 -4.584", "Al 0.000 -1.625 4.584", "Al 1.408 -0.813 -4.584", "Al -1.408 0.813 4.584", "Al 0.000 1.625 -4.584", "Al -4.215 -0.807 2.292", "Al 2.807 3.246 -2.292", "Al -2.807 -3.246 2.292", "Al 4.215 0.807 -2.292", "Al -1.408 -4.054 -2.292"]}, "run_times": ["r²SCAN relaxation of the perfect crystal, in VASP (1 atoms): 258 s on 16 vCPUs (AMD EPYC).", "r²SCAN relaxation of a fault, with single points of it and of the perfect crystal, in VASP (16 atoms): 1,008 s on 32 vCPUs (AMD EPYC).", "a search of a guest's sites and forms on the learned potential PET-MAD (192 atoms): 78 s on 16 vCPUs (AMD EPYC).", "r²SCAN runs of the wide cell without a guest, in VASP, 2 runs (192 atoms): 2,374 to 6,340 s each on 32 vCPUs (AMD EPYC).", "r²SCAN relaxation and single point of a guest at one site, in VASP, 5 runs (192 atoms): 7,008 to 23,244 s each on 32 vCPUs (AMD EPYC, Intel Xeon).", "PBEsol search for the perfect crystal's volume, in VASP (1 atoms): 50 s on 16 vCPUs (AMD EPYC).", "PBEsol single points on r²SCAN's structures, in VASP, 4 runs (192 atoms): 1,861 to 9,188 s each on 32 vCPUs (AMD EPYC, Intel Xeon).", "RPBE search for the perfect crystal's volume, in VASP (1 atoms): 55 s on 16 vCPUs (AMD EPYC).", "RPBE single points on r²SCAN's structures, in VASP, 4 runs (192 atoms): 2,807 to 4,455 s each on 32 vCPUs (AMD EPYC, Intel Xeon)."]}